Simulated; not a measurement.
{"formula": "TmPtAl", "space_group": "Pnma", "property": "optical response and colour of a metal", "method": {"name": "r²SCAN", "program": "our DFT code", "known_error": "In our tests on 21 metals, its reflectance near 633 nm missed the measured one by 4 percentage points in the median, but by 19 to 28 in copper, TiN and AuAl₂, and in an earlier test by 38 in VN."}, "notes": ["The spectrum is that of independent particles, without local fields or spin–orbit coupling. The free electrons' damping isn't calculated, but taken as 0.1 eV. The transitions between bands are smeared by 0.1 eV, and their lifetimes, which would smooth peaks and dips, are left out.", "A reflectance is a flat surface's at normal incidence, and the colour is that of its mirror reflection in daylight. They and ε are means over polarisations. The film is free-standing and has that mean ε, and the sunlight is AM1.5G. The sphere is far smaller than the wavelength, and a value for a range is a mean over photon energy.", "The 4f electrons of Tm are held in the core, so every transition from or to them is missing.", "The lowest plasmon is taken as the first energy at which ε₁ rises through zero with an ε₂ under 2, or under 5 if that zero is sharp. The strongest peak of energy loss can lie far higher. Over 8 eV ε₁ often grazes zero, so the plasmon can be many eV wide, and another zero could have counted. Its energy hasn't been tested against measurement.", "The remaining notes are on the crystal's structure and ground state.", "Tm is calculated as trivalent, with its 4f electrons held in the core, so their moment and levels are left out. Its PAW file is pslibrary's, regenerated with an added f projector that was set by agreement with VASP.", "The ground state's values with spin–orbit coupling are our DFT code's without it, plus the changes that VASP finds in r²SCAN, since our DFT code can't add it with our PAW files that hold 4f electrons in the core."], "caution": "The crystal's structure or ground state is in some doubt; see the notes after the results.", "values": {"unscreened_plasma_energy_of_free_electrons_eV": 3.81, "least_unscreened_plasma_energy_over_polarisations_eV": 3.05, "polarisation_of_plasmon_and_onset": "along a", "lowest_plasmon_eV": 15.32, "interband_onset_eV": null, "reflectance_percent": {"450 nm": 50, "550 nm": 50, "633 nm": 56, "650 nm": 56}, "permittivity_at_633_nm": {"ε1": -3.0, "ε2": 16}, "interband_ε2": {"0.5 eV": 38, "0.75 eV": 43, "1 eV": 42, "1.25 eV": 35, "1.5 eV": 23, "2 eV": 15, "3 eV": 13, "5 eV": 6.7}, "plasmonic_quality_−ε1/ε2_at_633_nm": 0.19, "colour_CIELAB": {"L*": 77, "a*": 4, "b*": 2, "C*": 5}, "sunlight_absorbed_by_an_opaque_piece_percent": 42, "daylight_through_a_10_nm_film_percent": 31, "width_of_hyperbolic_range_eV": 0.0, "absorption_of_a_small_sphere_in_water_um2_per_um3": {"400 to 700 nm": 19, "700 to 1350 nm": 5.1}, "mean_interband_ε2_from_800_to_2500_nm": 37}, "structure": {"cell": {"a": 6.77, "b": 4.366, "c": 7.681}, "sites": [["Tm", "4c", 0.0292, 0.25, 0.1808], ["Pt", "4c", 0.2688, 0.25, 0.8817], ["Al", "4c", 0.1435, 0.25, 0.5626]], "relaxed_in": "r²SCAN", "starting_structure": "a calculated one from the Materials Project"}, "ground_state": {"method": "r²SCAN", "program": "our DFT code", "energy_above_hull_meV_per_atom": 0, "magnetic_order_without_4f_moments": "none"}, "notes_on_the_results": {"notes": ["The free electrons' plasma energy is 3.81 eV (4.2 along a, 4.1 along b and 3.0 along c). The plasmon is given for light polarised along a, where the crystal conducts best. That polarisation's ε₁ first rises through zero at 3.27 eV, but with an ε₂ of 6.9 that is too damped to count as a plasmon. The lowest zero that is sharp, or has little loss, is the plasmon at 15.32 eV.", "Up to 8 eV, the mean ε₂ of the transitions between bands has a local peak of 9.1 at 4.1 eV. For light polarised along a, the ε₂ of the transitions between bands is already over 1 at 0.3 eV, the lowest energy that is looked at, so no onset is given. A clear window, in which it stays under 1 just above the plasmon, is looked for only where the plasmon lies under 5 eV.", "At 633 nm, by axis, ε is −8.9 + 14i along a, −4.3 + 14i along b and 4.3 + 18i along c. Depending on the polarisation, it reflects 63% along a, 55% along b and 49% along c, a contrast of 14 points.", "The absorption of a small sphere of it in water has no strong, clear peak between 0.5 and 5 eV, but rises to 66 μm² per μm³ by 5 eV. The sphere's plasmon needs ε₁ near −3.5 and a small ε₂.", "From 3.28 eV to 5.70 eV, ε₁ is negative for one polarisation and positive for another, and that is the widest of several such stretches. But to count as hyperbolic it has to be larger in size than ε₂ in both, and no such range is 0.05 eV wide. Within that stretch it comes nearest at 3.66 eV, where ε is 1.4 + 7.5i along a, 3.2 + 6.7i along b and −3.5 + 7.4i along c.", "The remaining notes are on the crystal's structure and ground state.", "Learned potentials relaxed some other structures of this formula and put them higher, and DFT didn't calculate them, so one may still be lower."]}, "run_times": {"this_property": ["Our DFT code, r²SCAN single point with independent-particle optics (12 atoms, 280 k-points, 106 empty bands): 52 min on 4 vCPUs (AMD EPYC)."]}}